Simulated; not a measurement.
{"formula": "Hf3Ta3FeGa2", "space_group": "P-62m", "property": "phonon-limited electrical resistivity", "method": {"name": "An attempt at harmonic phonons and their coupling to the electrons by linear response in r²SCAN, without spin–orbit coupling", "program": "dft", "known_error": "In our tests, several metals that have been made had an imaginary phonon in PBEsol, and of the 48 that didn't, three had one in r²SCAN."}, "notes": ["The run wasn't on the structure given, but on the one to which it relaxes again in r²SCAN without moments.", "The remaining notes are on the crystal's structure and ground state.", "r²SCAN puts the magnetic metals Cr, Fe and Co too low in energy beside many of their compounds, so one that has been made can seem unstable, most of all where that element is among its competing phases."], "caution": "The crystal's structure or ground state is in some doubt; see the notes after the results.", "structure": {"cell": {"a": 7.521, "c": 3.256}, "sites": [["Hf", "3f", 0.4022, 0, 0], ["Ta", "3g", 0.7525, 0, 0.5], ["Fe", "1a", 0, 0, 0], ["Ga", "2d", "1/3", "2/3", 0.5]], "relaxed_in": "r²SCAN", "starting_structure": "a calculated one from the Open Quantum Materials Database"}, "values": {"resistivity_300K_microohm_cm": null}, "ground_state": {"method": "r²SCAN", "program": "dft", "energy_above_hull_meV_per_atom": 55, "magnetic_order": "antiferromagnetic"}, "notes_on_the_results": {"notes": ["No value is given. The ground state has moments, which a run in PBEsol didn't keep, and this calculation is of the crystal without them.", "In r²SCAN it has an imaginary harmonic phonon, of 11.5i meV at q = (0.5, 0, 0.5) in the reciprocal axes of the cell that is given. The crystal may distort, or be held by its atoms' own motion, or the functional may be wrong. In that phonon, Fe has 74% of the atoms' mean square displacement and Ta 24%. That displacement is 74% along c and 26% in the plane of a and b. Of the mean square motion between Fe and its nearest neighbours (Ta), 15% is along the bonds and the rest across them.", "The remaining notes are on the crystal's structure and ground state.", "DFT often gives a metal weak moments that the real one lacks, so this one's may not be real."]}, "run_times": {"this_property": ["r²SCAN single point, 2 runs (9 atoms): 12 s (63 k-points) and 71 s (735 k-points) on 4 vCPUs (Intel Xeon).", "r²SCAN relaxation (9 atoms, 300 k-points, 5 steps): 27 s on 4 vCPUs (Intel Xeon).", "r²SCAN relaxation (9 atoms, 735 k-points, 5 steps): 20 s on 16 vCPUs (Intel Xeon).", "r²SCAN DFPT electron–phonon coupling with its ground state, Boltzmann resistivity and Eliashberg equations, stopped early after an imaginary phonon (9 atoms, 432 k-points, 16-point q-mesh): 6.2 min on 60 vCPUs (Intel Xeon).", "Together these used 6.4 vCPU-hours."]}}